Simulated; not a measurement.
{"material": "amorphous SiO₂/largely crystalline HfO₂ with an oxide layer of 75% Pm and 25% Sn", "family": "dipole layers between amorphous silica and largely crystalline hafnia", "design": {"dopant": "Sn", "codopant": "Pm", "share": 75}, "added_cations_1e14_per_cm2": {"Pm": 5.44, "Sn": 1.81}, "method": "Learned potentials made this structure. NEP89 quenched the two films, and PET-MAD relaxed them, and then, with every mass set to 25 u, melted the middle of the stack at 5000 K, held it at 3200 K for 4.5 ps, cooled it to 1400 K in 9 ps and then to 100 K, and relaxed it. r²SCAN in our DFT code at 500 eV (PAW, Γ point, dipole correction) then relaxed it for up to 12 steps, towards 0.12 eV/Å. Atoms tagged 0 stayed where the potentials put them, and those tagged 2 moved as one body. The undoped stacks' and crystalline oxides' values were calculated beforehand in our DFT code, with the same PAW files. A threshold shift is the vacuum step of a blank, which is the same stack with a layer of HfO₂, less this stack's. The learned potential is poor for open 4f shells, so it melted La in place of Pm, and only the DFT relaxation tells the two apart. There Pm is trivalent, with its 4f electrons held in the core, so their levels are left out of the gap.", "check_against_measurements": "This method missed its check: for six elements, differences between mean shifts were 0.32 V off, where 0.25 was allowed and predicting no change gives 0.44. That supports a large change's direction, and not its size. The other quantities are unchecked. No measured shift was compared for Pm. No measured shift was compared for Sn.", "limits": "There is no silicon channel, gate metal or fixed charge, and the layer was put at the interface by hand. The potentials have no explicit long-range electrostatics. PET-MAD's energies favour large dipoles more than r²SCAN's do, so it probably exaggerates differences between layers. The slab's free faces can set its gap. The melt's height is fixed by an assumed volume for each oxide, which the added thickness mostly repeats.", "note": "This is one small glass. Its step scatters from glass to glass by 0.6 to 1.2 V, depending on the layer, so only the mean of many is a prediction. A state's shares are as our DFT code divides it among the atoms, and another division would give other shares.", "caution": "Some of these results are doubtful; see the notes after them.", "zero_of_the_shifts": "The blank only adds HfO₂ to HfO₂, which should shift nothing, yet its vacuum step lies 0.26 ± 0.05 V from that of the stack with no layer, for an unknown cause. So the zero of these shifts is unsure by about that much, and those from the blank were mostly more negative than the measured ones.", "threshold_shift_of_all_cells_V": {"mean": -0.425, "standard_error": 0.08, "cells": 123, "mean_from_the_stack_with_no_layer": -0.168}, "r2SCAN": {"vacuum_step_hafnia_less_silica_eV": -1.613, "slab_gap_eV": 3.365, "highest_filled_state_shares": {"O": 0.96, "Si": 0.0, "Hf": 0.02, "Sn": 0.01, "Pm": 0.02}, "lowest_empty_state_shares": {"O": 0.6, "Si": 0.05, "Hf": 0.01, "Sn": 0.3, "Pm": 0.04}, "threshold_shift_V": -0.283, "largest_force_left_eV_per_angstrom": 0.289, "dopants": {"Pm": {"effective_coordination_number": 5.4, "oxygen_bond_angstrom": 2.379, "share_of_its_oxygens_on_Si": 0.43, "share_of_its_oxygens_on_Hf": 0.54}, "Sn": {"effective_coordination_number": 4.23, "oxygen_bond_angstrom": 2.005, "share_of_its_oxygens_on_Si": 0.44, "share_of_its_oxygens_on_Hf": 0.22}}, "Si_O_Si_bridges": 41, "oxygens_on_one_Si": 14, "O_O_bonds": 0}, "structure_from_the_learned_potentials": {"cell_angstrom": [10.5, 10.5, 29.0], "elements": "O O O O Si Si O Si Si Si Si O O Si O O O O Si O O O Si O O O Si Si O Si Si Si Si O O O O Si O O O Si O Si O O O O Si O O O O O O Si Si O Si O O O O O Si O O O O Si O O Hf O O O O O O O O O O O O O O Hf O Hf O Hf O O Hf O O O O O Hf Hf O Hf O O O O O Hf O Hf Hf Hf O Hf O Hf O Hf O O O O O O Hf Hf Hf O Hf O O O Hf Hf Hf O O O O Hf Hf O Sn Pm Sn O Pm O O O O O O O Pm Pm Pm O O O O Pm O", "tags": "111001101011111101001001001001000101011101111011100000110100111010100101112111121122211222112212121121212222222112221212121211122212112121121112111111111111111111111", "positions_angstrom": [[1.657, 4.906, 11.109], [0.562, 6.846, 9.842], [4.119, 4.561, 12.452], [1.158, 9.436, 7.102], [10.282, 9.322, 7.908], [5.109, 5.073, 13.663], [5.18, 0.774, 12.677], [3.871, 9.848, 6.416], [2.572, 4.09, 12.211], [7.702, 5.45, 6.367], [3.728, 0.26, 9.288], [4.363, 6.945, 10.669], [10.268, 4.564, 9.111], [0.095, 8.229, 10.526], [4.297, 8.895, 12.516], [8.626, 2.651, 12.648], [6.388, 6.367, 6.168], [0.219, 1.861, 11.121], [8.786, 3.986, 8.76], [4.925, 8.612, 6.246], [2.36, 0.518, 10.131], [4.45, 1.598, 8.737], [5.206, 7.167, 6.929], [1.893, 3.891, 13.637], [5.641, 7.363, 8.494], [8.546, 9.056, 5.328], [4.225, 7.292, 12.216], [4.771, 2.083, 7.224], [7.656, 3.997, 5.633], [1.105, 5.31, 9.635], [1.164, 9.407, 5.49], [3.706, 4.853, 7.824], [9.131, 0.048, 5.731], [4.839, 4.934, 8.998], [3.899, 6.18, 6.888], [8.434, 3.227, 10.171], [9.299, 10.493, 7.36], [9.067, 2.082, 11.22], [6.776, 9.322, 11.789], [6.529, 4.341, 13.63], [9.624, 7.906, 7.447], [1.76, 1.406, 11.354], [2.8, 6.872, 12.857], [8.352, 9.697, 11.738], [4.819, 10.088, 10.257], [0.422, 7.996, 5.082], [1.064, 8.529, 11.781], [6.822, 5.92, 10.56], [5.525, 6.258, 9.708], [3.931, 3.467, 6.992], [6.352, 2.299, 7.092], [4.395, 0.877, 6.181], [0.125, 0.099, 5.024], [2.744, 9.601, 5.231], [8.874, 10.037, 13.221], [2.734, 0.228, 16.485], [9.46, 7.758, 5.812], [9.062, 8.359, 11.07], [7.792, 2.586, 6.438], [8.871, 6.288, 5.592], [4.591, 2.509, 14.744], [8.479, 0.586, 10.867], [1.439, 8.491, 14.437], [8.246, 1.367, 5.449], [5.3, 9.933, 11.768], [8.867, 2.793, 7.65], [3.021, 7.675, 18.244], [2.251, 5.004, 8.523], [7.91, 5.144, 7.973], [1.382, 7.613, 13.082], [3.472, 9.816, 8.004], [0.159, 9.42, 9.451], [4.261, 4.37, 19.78], [2.962, 6.02, 20.272], [1.338, 9.475, 23.973], [1.787, 6.24, 16.276], [5.528, 9.482, 20.251], [0.237, 2.373, 19.794], [8.331, 6.0, 20.275], [6.581, 5.976, 23.976], [5.823, 0.898, 18.612], [8.508, 4.113, 18.343], [1.653, 7.724, 22.156], [9.396, 9.48, 23.923], [9.392, 5.984, 23.93], [4.386, 5.3, 15.106], [3.493, 2.462, 20.236], [5.433, 0.727, 23.544], [4.183, 4.234, 21.963], [8.025, 5.98, 22.454], [0.249, 6.522, 13.473], [9.519, 7.618, 19.822], [4.183, 0.727, 21.958], [6.909, 4.229, 22.16], [0.094, 7.021, 15.454], [6.908, 0.728, 22.16], [3.275, 4.656, 18.058], [4.139, 5.987, 23.921], [3.787, 10.038, 15.435], [10.094, 2.278, 15.441], [5.437, 4.228, 23.548], [9.582, 0.801, 19.927], [6.907, 7.729, 22.162], [9.794, 4.157, 19.877], [1.656, 0.727, 22.156], [9.435, 0.728, 21.97], [9.395, 2.478, 23.925], [6.582, 9.479, 23.976], [1.654, 4.231, 22.15], [2.771, 9.476, 22.44], [4.14, 9.479, 23.913], [4.244, 0.621, 19.836], [7.194, 2.405, 18.361], [0.19, 0.726, 23.551], [9.434, 4.231, 21.971], [5.433, 7.728, 23.548], [6.392, 7.284, 15.872], [0.191, 4.227, 23.551], [8.06, 7.295, 13.524], [0.188, 7.725, 23.554], [0.213, 9.602, 19.842], [1.337, 5.973, 23.974], [5.49, 6.074, 19.793], [1.338, 2.48, 23.967], [2.247, 1.477, 15.591], [8.155, 2.428, 20.293], [9.49, 3.756, 16.527], [2.774, 5.978, 22.442], [8.023, 9.478, 22.452], [4.14, 2.479, 23.912], [1.703, 5.916, 18.428], [6.582, 2.478, 23.972], [9.466, 8.656, 15.704], [8.231, 9.463, 20.374], [8.025, 2.478, 22.45], [1.668, 9.173, 18.598], [2.772, 2.48, 22.438], [2.952, 9.478, 20.249], [8.401, 0.623, 18.301], [9.436, 7.725, 21.97], [0.416, 7.61, 18.194], [4.423, 7.74, 19.819], [6.957, 9.559, 18.776], [4.182, 7.727, 21.96], [7.614, 8.562, 14.897], [8.168, 5.529, 12.362], [3.614, 1.044, 13.934], [5.799, 3.736, 18.704], [6.992, 1.971, 14.296], [0.338, 5.87, 19.979], [2.78, 2.648, 11.457], [3.17, 0.328, 18.044], [5.359, 6.649, 13.171], [6.948, 10.338, 15.309], [1.365, 9.865, 16.727], [5.531, 8.193, 18.113], [2.66, 3.882, 15.782], [4.16, 7.569, 15.921], [0.041, 0.173, 14.707], [8.196, 7.946, 18.338], [1.944, 0.667, 12.848], [0.513, 4.307, 17.813], [7.568, 2.869, 16.434], [6.946, 6.043, 17.961], [9.292, 5.525, 15.729]]}, "structure_after_r2SCAN": {"cell_angstrom": [10.5, 10.5, 29.0], "elements": "O O O O Si Si O Si Si Si Si O O Si O O O O Si O O O Si O O O Si Si O Si Si Si Si O O O O Si O O O Si O Si O O O O Si O O O O O O Si Si O Si O O O O O Si O O O O Si O O Hf O O O O O O O O O O O O O O Hf O Hf O Hf O O Hf O O O O O Hf Hf O Hf O O O O O Hf O Hf Hf Hf O Hf O Hf O Hf O O O O O O Hf Hf Hf O Hf O O O Hf Hf Hf O O O O Hf Hf O Sn Pm Sn O Pm O O O O O O O Pm Pm Pm O O O O Pm O", "tags": "111001101011111101001001001001000101011101111011100000110100111010100101112111121122211222112212121121212222222112221212121211122212112121121112111111111111111111111", "positions_angstrom": [[1.607, 4.827, 11.048], [0.496, 6.812, 9.801], [3.896, 4.457, 12.529], [1.158, 9.436, 7.102], [10.282, 9.322, 7.908], [4.862, 4.968, 13.743], [4.982, 0.701, 12.713], [3.871, 9.848, 6.416], [2.36, 4.006, 12.236], [7.702, 5.45, 6.367], [3.629, 0.3, 9.27], [4.326, 6.907, 10.68], [10.277, 4.505, 9.07], [-0.033, 8.178, 10.48], [4.171, 8.798, 12.568], [8.299, 2.573, 12.57], [6.388, 6.367, 6.168], [0.017, 1.78, 11.142], [8.786, 3.986, 8.76], [4.925, 8.612, 6.246], [2.205, 0.59, 10.021], [4.45, 1.598, 8.737], [5.206, 7.167, 6.929], [1.545, 3.865, 13.594], [5.641, 7.363, 8.494], [8.546, 9.056, 5.328], [4.1, 7.206, 12.226], [4.771, 2.083, 7.224], [7.656, 3.997, 5.633], [1.076, 5.292, 9.602], [1.164, 9.407, 5.49], [3.706, 4.853, 7.824], [9.131, 0.048, 5.731], [4.846, 4.93, 8.988], [3.899, 6.18, 6.888], [8.375, 3.259, 10.169], [9.299, 10.493, 7.36], [8.872, 2.018, 11.175], [6.592, 9.234, 11.706], [6.255, 4.175, 13.712], [9.624, 7.906, 7.447], [1.561, 1.308, 11.334], [2.653, 6.799, 12.812], [8.153, 9.653, 11.603], [4.6, 10.08, 10.318], [0.422, 7.996, 5.082], [0.94, 8.492, 11.725], [6.763, 5.858, 10.624], [5.51, 6.25, 9.719], [3.931, 3.467, 6.992], [6.352, 2.299, 7.092], [4.395, 0.877, 6.181], [0.125, 0.099, 5.024], [2.744, 9.601, 5.231], [8.627, 10.001, 13.091], [2.202, 0.148, 16.383], [9.46, 7.758, 5.812], [8.92, 8.344, 10.972], [7.792, 2.586, 6.438], [8.871, 6.288, 5.592], [4.261, 2.379, 14.776], [8.262, 0.556, 10.745], [1.012, 8.182, 14.348], [8.246, 1.367, 5.449], [5.122, 9.864, 11.798], [8.867, 2.793, 7.65], [2.392, 7.505, 17.983], [2.251, 5.004, 8.523], [7.91, 5.144, 7.973], [1.174, 7.436, 12.927], [3.472, 9.816, 8.004], [0.106, 9.404, 9.454], [3.572, 4.204, 19.62], [2.271, 5.865, 20.092], [0.638, 9.308, 23.81], [1.022, 5.891, 16.082], [4.852, 9.287, 20.086], [-0.44, 2.189, 19.675], [7.63, 5.835, 20.098], [5.881, 5.809, 23.812], [5.172, 0.751, 18.501], [7.846, 3.994, 18.1], [0.953, 7.557, 21.993], [8.696, 9.312, 23.76], [8.693, 5.817, 23.767], [4.044, 5.238, 15.136], [2.831, 2.299, 20.084], [4.734, 0.56, 23.381], [3.483, 4.067, 21.8], [7.325, 5.813, 22.29], [0.015, 6.305, 13.0], [8.891, 7.454, 19.666], [3.483, 0.56, 21.795], [6.209, 4.062, 21.997], [-0.532, 6.707, 14.946], [6.208, 0.561, 21.996], [2.612, 4.473, 17.899], [3.439, 5.82, 23.758], [3.284, 9.908, 15.388], [9.252, 1.762, 15.301], [4.737, 4.061, 23.384], [8.908, 0.622, 19.77], [6.207, 7.561, 21.999], [9.11, 3.962, 19.682], [0.956, 0.56, 21.993], [8.735, 0.561, 21.806], [8.695, 2.311, 23.761], [5.882, 9.311, 23.812], [0.954, 4.064, 21.987], [2.071, 9.309, 22.276], [3.44, 9.312, 23.75], [3.592, 0.451, 19.7], [6.519, 2.26, 18.194], [-0.509, 0.559, 23.388], [8.734, 4.064, 21.808], [4.733, 7.56, 23.385], [6.011, 7.07, 15.878], [-0.509, 4.06, 23.388], [8.089, 6.962, 13.718], [-0.511, 7.558, 23.391], [-0.446, 9.467, 19.641], [0.637, 5.806, 23.811], [4.798, 5.917, 19.684], [0.638, 2.313, 23.804], [1.794, 1.432, 15.497], [7.472, 2.298, 20.112], [8.927, 3.406, 16.335], [2.074, 5.811, 22.279], [7.323, 9.311, 22.289], [3.44, 2.312, 23.749], [0.99, 5.704, 18.171], [5.882, 2.311, 23.808], [9.11, 8.45, 15.595], [7.556, 9.318, 20.226], [7.325, 2.311, 22.287], [1.024, 9.002, 18.401], [2.072, 2.312, 22.274], [2.273, 9.284, 20.081], [7.713, 0.453, 18.15], [8.736, 7.558, 21.806], [-0.198, 7.449, 18.121], [3.705, 7.565, 19.65], [6.306, 9.394, 18.64], [3.483, 7.56, 21.797], [7.233, 8.289, 14.88], [7.883, 5.123, 12.438], [3.335, 0.94, 13.902], [5.143, 3.619, 18.544], [6.765, 1.706, 14.236], [-0.362, 5.666, 19.782], [2.596, 2.52, 11.591], [2.57, 0.198, 17.946], [5.195, 6.524, 13.212], [6.43, 10.035, 15.048], [0.819, 9.792, 16.567], [4.876, 7.999, 17.952], [2.354, 3.79, 15.664], [3.802, 7.519, 15.881], [-0.265, -0.126, 14.559], [7.554, 7.78, 18.219], [1.708, 0.477, 12.787], [-0.157, 4.023, 17.699], [6.945, 2.639, 16.284], [6.315, 5.847, 18.022], [8.983, 4.911, 15.152]]}, "notes_on_the_results": {"known_limit": "Where our DFT code holds a lanthanide's 4f shell in the core, it uses pslibrary's PAW files with an added f projector. That projector was set by agreement with VASP, so a repeat in VASP isn't wholly independent. "}, "run_times": ["melt and quench of 2 cells with the learned potential PET-MAD, 64 runs (165 atoms): 2,199 to 6,314 s each on 4 vCPUs (AMD EPYC, Intel Xeon).", "r²SCAN relaxation in our DFT code, 126 runs (165 atoms): 157 to 1,215 s each on 16 vCPUs (AMD EPYC, Intel Xeon).", "HSE06 single point in our DFT code, 4 runs (165 atoms): 413 to 1,012 s each on 16 vCPUs (AMD EPYC, Intel Xeon)."]}